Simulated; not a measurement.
{"formula": "Tl3LaNp2Te6", "space_group": "C2/m", "property": "orbital make-up of the electronic states", "method": {"name": "r²SCAN+rVV10, with Löwdin's projections of the states", "program": "our DFT code", "known_error": "In our tests on 61 crystals, our DFT code and VASP agreed within 0.05 eV on a centre and 1 point on a share nine times in ten, but another choice of orbitals often changes a share by 10 to 60% of itself, and typically moves a centre by 0.1 eV, or by 0.3 for an early metal's d and 0.7 for a metal's p."}, "notes": ["Our DFT code projects the states on free atoms' orbitals, made orthogonal by Löwdin's method, and our own script averages over energy, so counts and shares are approximate.", "A shell's centre is the mean energy of the middle 80% of its filled states, over all its element's atoms, and its marks are the means around their 10% and 90% points. Its count includes its share of the bonds, so a formally empty shell has one too.", "Energies are from the valence-band top, and states are counted down to −12 eV, or −17 for Tl 6s, Tl 6p, La 5d, Np 6d, Te 5s and Te 5p. A shell may have gaps between its marks, so its centre is a mean and needn't be a level. Weight in a distant band can pull a mark far out, and the centre too.", "In reality the 5f states of Np are much changed by spin–orbit coupling and by correlation, which are left out, so their figures are only a rough guide.", "The shares of the highest filled and the lowest empty state are means over any states that are degenerate with them. Those within 0.3 eV can differ, since a flatter band nearby can outweigh that state.", "The rest of the states lies in shells that aren't named, such as most elements' outer s, or in no orbital, as between the atoms. Most metals' empty p shells aren't projected on, so their neighbours' counts and shares take in part of that weight.", "The d shells of La and Np are wide enough to take in part of the neighbours' states, so their weight in the filled states can be too high.", "The f shell of La is empty in the free atom, so its count is mixed in from other states, and its weight in the filled states depends much on the projection.", "These states are calculated without spin–orbit coupling, which would split Te 5p and Tl 6p.", "The remaining notes are on the crystal's structure and ground state.", "A partly filled 5f shell has several states in r²SCAN, and a calculation can end in one that is up to 0.1 eV per atom above the lowest, with another gap and another ranking of the magnetic orders.", "The ground state's moments on neptunium are the spins alone, without the orbital moments that spin–orbit coupling brings. The real moments on neptunium, and their order, may be quite different, or they may vanish.", "The ground state leaves out spin–orbit coupling, which may narrow its gap.", "With moments on an open 5f shell, the gap in r²SCAN+rVV10 was typically one to two thirds of HSE06's in our tests, both without spin–orbit coupling, which may narrow them.", "r²SCAN+rVV10 can choose the wrong magnetic order, or give one to a crystal that really has none."], "structure": {"cell": {"a": 7.909, "b": 13.697, "c": 8.451, "beta": 108.18}, "sites": [["Tl", "2a", 0, 0, 0], ["Tl", "4g", 0, 0.3346, 0], ["La", "2d", 0, 0.5, 0.5], ["Np", "4h", 0, 0.1669, 0.5], ["Te", "4i", 0.2348, 0, 0.7208], ["Te", "8j", 0.2436, 0.3307, 0.7225]], "relaxed_in": "r²SCAN+rVV10", "starting_structure": "a calculated one from the Alexandria database"}, "values": {"filled_shells": {"Tl 6s": {"electrons_per_atom": 1.9, "centre_eV": -5.02, "lower_mark_eV": -6.0, "upper_mark_eV": -1.4}, "Tl 6p": {"electrons_per_atom": 1.0, "centre_eV": null, "lower_mark_eV": null, "upper_mark_eV": -1.7}, "La 5d": {"electrons_per_atom": 1.9, "centre_eV": null, "lower_mark_eV": null, "upper_mark_eV": -1.2}, "La 4f": {"electrons_per_atom": 0.2, "centre_eV": -1.57, "lower_mark_eV": -4.1, "upper_mark_eV": -0.4}, "Np 6d": {"electrons_per_atom": 2.0, "centre_eV": null, "lower_mark_eV": null, "upper_mark_eV": -1.4}, "Np 5f": {"electrons_per_atom": 4.2, "centre_eV": -0.84, "lower_mark_eV": -1.8, "upper_mark_eV": -0.4}, "Te 5s": {"electrons_per_atom": 1.7, "centre_eV": -10.77, "lower_mark_eV": -11.5, "upper_mark_eV": -9.6}, "Te 5p": {"electrons_per_atom": 4.4, "centre_eV": -2.3, "lower_mark_eV": -4.0, "upper_mark_eV": -1.2}}, "shares_within_0.3_eV_of_the_valence_band_top_percent": {"Np 5f": 50, "Te 5p": 36, "Np 6d": 3, "La 5d": 3, "La 4f": 2, "Tl 6p": 2, "Tl 6s": 1, "the rest": 1}, "shares_within_0.3_eV_of_the_conduction_band_bottom_percent": {"Np 5f": 78, "Np 6d": 9, "La 5d": 5, "Te 5p": 2, "Tl 6p": 2, "La 4f": 1, "the rest": 2}, "shares_of_the_highest_filled_state_percent": {"Np 5f": 47, "Te 5p": 46, "La 4f": 4, "Tl 6p": 2, "Np 6d": 1, "the rest": 1}, "shares_of_the_lowest_empty_state_percent": {"Np 6d": 51, "La 5d": 28, "Te 5p": 10, "Te 5s": 1, "the rest": 9}}, "ground_state": {"method": "r²SCAN+rVV10", "program": "our DFT code", "energy_above_hull_meV_per_atom": 0, "magnetic_order": "antiferromagnetic"}, "notes_on_the_results": {"notes": ["Part of Tl 6p lies far down, among the s bands, which pull its lower mark down to −10.8 eV, and can pull its centre too, which comes out at −3.98 eV, so neither is given as a value.", "Part of La 5d lies far down, among the s bands, which pull its lower mark down to −9.1 eV, and can pull its centre too, which comes out at −2.86 eV, so neither is given as a value.", "Part of Np 6d lies far down, among the s bands, which pull its lower mark down to −10.3 eV, and can pull its centre too, which comes out at −3.24 eV, so neither is given as a value."]}, "run_times": {"this_property": ["Our DFT code, r²SCAN+rVV10 single point with density of states (24 atoms, 48 k-points, 256-point k-mesh for the density of states, spin-polarised): 11 min on 16 vCPUs (Intel Xeon)."]}}